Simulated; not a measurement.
{"formula": "MnFe5", "space_group": "Amm2", "property": "orbital make-up of the electronic states", "method": {"name": "r²SCAN, with Löwdin's projections of the states", "program": "our DFT code", "known_error": "In our tests on 61 crystals, our DFT code and VASP agreed within 0.05 eV on a centre and 1 point on a share nine times in ten, but another choice of orbitals often changes a share by 10 to 60% of itself, and typically moves a centre by 0.1 eV, or by 0.3 for an early metal's d and 0.7 for a metal's p."}, "notes": ["Our DFT code projects the states on free atoms' orbitals, made orthogonal by Löwdin's method, and our own script averages over energy, so counts and shares are approximate.", "A shell's centre is the mean energy of the middle 80% of its filled states, over all its element's atoms, and its marks are the means around their 10% and 90% points. Its count includes its share of the bonds, so a formally empty shell has one too.", "Energies are from the Fermi level, and states are counted down to −12 eV. A shell may have gaps between its marks, so its centre is a mean and needn't be a level. Weight in a distant band can pull a mark far out, and the centre too.", "Densities of states are of both spins, and are converged to about 5%, except beside narrow peaks and in dips. Those at the Fermi level are averaged over about 0.1 eV, so beside a steep edge they take in its tail.", "The rest of the states lies in shells that aren't named, such as most elements' outer s, or in no orbital, as between the atoms. Most metals' empty p shells aren't projected on, so their neighbours' counts and shares take in part of that weight.", "The remaining notes are on the crystal's structure and ground state.", "r²SCAN puts the magnetic metals Cr, Fe and Co too low in energy beside many of their compounds, so one that has been made can seem unstable, most of all where that element is among its competing phases.", "r²SCAN can give a metal moments that are too large, or that the real one lacks, and can choose the wrong order."], "structure": {"cell": {"a": 4.294, "b": 2.462, "c": 14.309}, "sites": [["Mn", "2a", 0, 0, 0], ["Fe", "2a", 0, 0, 0.3348], ["Fe", "2a", 0, 0, 0.6704], ["Fe", "2b", 0.5, 0, 0.0959], ["Fe", "2b", 0.5, 0, 0.4254], ["Fe", "2b", 0.5, 0, 0.7607]], "relaxed_in": "r²SCAN", "starting_structure": "a calculated one from the Alexandria database"}, "values": {"filled_shells": {"Mn 3d": {"electrons_per_atom": 5.8, "centre_eV": -2.41, "lower_mark_eV": -4.6, "upper_mark_eV": -1.0}, "Fe 3d": {"electrons_per_atom": 6.7, "centre_eV": -2.72, "lower_mark_eV": -4.7, "upper_mark_eV": -0.9}}, "states_at_the_fermi_level_per_eV_per_atom": 0.71, "mean_states_per_eV_per_atom_in_ranges_from_the_fermi_level": {"−1.5 to 0 eV": 1.08, "−0.3 to 0 eV": 0.65, "0 to 0.3 eV": 0.75, "0 to 1.5 eV": 0.85}, "shares_at_the_fermi_level_percent": {"Fe 3d": 73, "Mn 3d": 11, "the rest": 16}, "states_at_the_fermi_level_per_eV_per_atom_of_its_element": {"Mn 3d": 0.47, "Fe 3d": 0.62}}, "ground_state": {"method": "r²SCAN", "program": "our DFT code", "energy_above_hull_meV_per_atom": 150, "magnetic_order": "ferromagnetic"}, "notes_on_the_results": {"notes": ["Within 1.5 eV of the Fermi level the density of states, per eV and atom and averaged over about 0.1 eV, is highest (2.13) at −1.45 eV. Within 1.5 eV of the Fermi level it is lowest (0.63) at −0.35 eV."]}, "run_times": {"this_property": ["Our DFT code, r²SCAN single point with density of states (6 atoms, 1,800 k-points, 10,935-point k-mesh for the density of states, spin-polarised): 1.9 min on 16 vCPUs (AMD EPYC)."]}}